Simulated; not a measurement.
{"defect": "a dangling bond on Si, backed by three O", "passivant": "H", "place": "3.2 Å into the amorphous SiO₂ from interface 2, strained Si₀.₅Ge₀.₅(001) under SiO₂", "stack": "SiO₂ on strained Si₀.₅Ge₀.₅(001)", "series": ["one dangling bond's passivants (at H113, a dangling bond on Si, backed by three O) in a stack of SiO₂ on strained Si₀.₅Ge₀.₅(001), by the passivant", "H on the dangling bonds in a stack of SiO₂ on strained Si₀.₅Ge₀.₅(001)", "H, at the dangling bond that H113 leaves in a stack of SiO₂ on Si(001) (model 3), and in stacks of the same bonding, by the channel's share of Ge"], "model": "The clean cell has 208 atoms and is 10.9 × 10.9 Å in the plane. It repeats 18 Å of Si₀.₅Ge₀.₅ and 12 Å of amorphous SiO₂, with no vacuum. In the plane the Si₀.₅Ge₀.₅ has r²SCAN's lattice constant of Si (a = 5.444 Å). The alloy is ordered, but its atoms that bond to the film's anions are all Si, and so are those that bear H. Its band edges are those of a 16-atom cell, which in r²SCAN lay within 0.06 eV (about 10% of the gap) of the mean of six random 64-atom ones. The film is one small, fully bonded network of about 2.2 g/cm³, which stands in for the glass. The channel's atoms with one, two and three bonds to O number 2, 5 and 2 at interface 1, and 2, 5 and 0 at interface 2. The cell has the bonds of a model of SiO₂ on Si(001). That is one of 48 networks that were annealed by switching bonds under a model of springs, with six H atoms on chosen sorts of site. The learned potential PET-MAD relaxed the lowest, and r²SCAN chose among eight for a low energy, a clean gap, a small field in the channel and a usual density. The cell was aged until 47 anneals and pushes with PET-MAD proposed nothing that r²SCAN put 0.01 eV lower. r²SCAN then relaxed its atoms and its period. A real interface has many local structures, and this is only one. The disorder of so small a cell leaves a built-in field of about 0.5 V/nm in the film, in HSE06, which shifts its levels with depth.", "method": "Plane-wave PAW DFT in our DFT code, with waves that fade out about a cutoff of 510 eV and end at 561, the one k-point (¼, ¼, ¼) and 0.01 eV of Gaussian smearing. The meta-GGA r²SCAN and the screened hybrid HSE06 each relaxed all the atoms, at a fixed lattice. The learned potential PET-MAD, which knows no charge, relaxed 22 starts of the bare defect and 13 with the passivant, and proposed their forms. Rough neutral single points, and then the relaxed states' orbitals, suggested which charges could be stable with the Fermi level between about -1.6 and 2.5 eV on HSE06's scale below. No charge past ±4 was tried, nor past ±2 in a cell that differs from the clean one only by an O atom or an added H. r²SCAN relaxed the likeliest forms, and any that were built by rule, with the charge +1, 0 or −1 when bare and 0 with the passivant. In each charge that the passivated one held, it also relaxed any new form among the lowest two that another learned potential found from those forms and 32 or more distortions. HSE06 relaxed the lowest of them, and further starts. Each charge's lowest state was then solved again with a free spin and a search for lower electronic states. A charge counts only if it stays at the defect, and its periodic images are removed by this study's own solution of Komsa and Pasquarello's model for layered dielectrics. The single points are only of the charges that HSE06 holds. So small a cell can't show a shallow level. A layer's band edges are calculated apart, in the same functional on a k-mesh, and lined up by the potential at its inner atoms. They are the bulk material's, and lack a thin layer's confinement, though a monolayer's are those of the lone sheet. A crystal's have r²SCAN's shift from spin–orbit coupling, which nothing else has, and a glass's lie in the tails of its bands. No energy has vibrations or temperature.", "known_errors": "Against 10 measured activation energies of H₂'s reaction with dangling bonds and of the H's loss, with zero-point terms, HSE06 was 0.35 eV off on average (16% of their size). That missed our marks, but beat predicting no change between like cases. The others' mean misses were: HISS 0.36 eV (17%), r²SCAN 0.39 eV (18%). At the Si and Ge of a channel, its barriers counted from H₂ in the gas were on average 0.33 eV too low (21%), and its energies to free an H atom 0.48 eV too high (18%). Some of the measured barriers count from H₂ dissolved in the oxide, which could move that first error by 0.1 eV (6%) either way. Those are all in Si, SiGe, SiC or SiO₂, and no other material's, passivant's or step's energy was checked. r²SCAN's anharmonic X–H stretches were on average 2.6% from 12 measured ones, some of them on free surfaces. That failed our check, as it did no better between like cases than predicting no change. Against 10 measured levels of dangling bonds at Si and SiC under SiO₂, HSE06 was 0.58 eV off on average (28% of the gap). That failed our check, as it did no better between like cases than predicting no change. On Si its +1/0 levels were on average 0.31 eV too low (28%), and its 0/−1 levels 0.13 eV too high (12%). On SiC those of a C adatom over a second-layer C, which may not be the measured centre, were 2.01 eV too high (62%). Against 46 measured levels of main-group defects in bulk crystals, placed in the middle of such stacks' channels, HSE06 gave a value for 43, and was 0.13 eV off on average (7% of the gap). That missed our marks, but beat predicting no change between like cases. Against 24 measured levels of transition metals placed likewise, HSE06 was 0.18 eV off on average (13% of the gap). That passed our check. Against 9 measured levels in insulators, which are less surely assigned, HSE06 gave a value for 7, and was 0.54 eV off on average (8% of the insulator's calculated gap), mostly too low. That missed our marks, but beat predicting no change between like cases. Against 36 measured valence offsets at insulators, HSE06 was 0.73 eV off on average (36% of their size), mostly too low. That missed our marks, but beat predicting no change between like cases. HSE06's isotropic hyperfine couplings were a median of 22% from 9 measured ones. That missed our marks, but beat predicting no change between like cases. This stack's HSE06 barrier for electrons from Si₀.₅Ge₀.₅ into amorphous SiO₂, as a mean over its interfaces, is 0.70 eV (23%) under one laboratory's measurement. A 4×4 k-mesh moved r²SCAN's formation energies of seven defects by up to 0.03 eV (about 1%) in a stack on Si that is 12 Å wide, and a Si vacancy's by 0.18 eV (about 5%) in one of 11 Å. The search for forms had one round unless the method says two, and it can miss a lower one, above all in a glass. After one round, a harder search put some charge over 0.1 eV lower in r²SCAN in 18 of 70 random defects, by 0.55 eV on average (19% of those formation energies) and up to 1.3. After two, a third round did so in 8 of 50 others, by 0.47 eV on average (23% of those formation energies) and up to 1.0. A state with fewer than two unpaired electrons had our DFT code's light search for lower electronic states, and its standard one lowered none of 180 such states. In 139 defects, VASP's r²SCAN levels on the same structures differed by 0.02 eV on average (0.8% of the first layer's HSE06 gap). In 73 cases drawn at random, a wider search from another seed found a passivated form over 0.1 eV lower in r²SCAN for 21, by up to 3.44 eV (74% of its binding energy). In 69 cases, VASP's r²SCAN binding energy on the same structures differed by 0.03 eV on average (0.5%).", "notes": ["The passivated site is the clean stack's own, which was built round this H.", "In each charge the search preferred forms in which the passivant stays as a cap on that atom. One with other bonds can be lower.", "The lone interstitial: In HSE06's charge +1 it brings the new bond O180–H209. In HSE06's charge −1 it brings the new bond Si136–H209.", "Bare: The defect may have further levels in its own layer's wider gap, since a charge whose orbital lies in the bands of Si₀.₅Ge₀.₅ can't be kept on it here.", "Bare: At a level outside the gap of Si₀.₅Ge₀.₅, one of the two charges would in time give its carrier to those bands. It stays at the defect here, since this thin cell's gap is wider or its own atoms hold it.", "With the passivant: No other charge was run, as no form had an orbital at the defect that could take one in that range. This cell can't show a shallow level.", "With the passivant: The defect may have further levels in its own layer's wider gap, since a charge whose orbital lies in the bands of Si₀.₅Ge₀.₅ can't be kept on it here."], "conventions": "Edges, levels and orbitals count from each functional's own valence edge of Si₀.₅Ge₀.₅, where that layer comes nearest to the bare defect, though a lone interstitial inside that layer counts from the edge at its own place. A built-in field makes that edge vary with depth, which moves any energy that changes the charge. A binding energy is what it takes to remove the passivant, and a reaction energy is negative where passivation gives energy off. An energy at an edge or at mid-gap has the Fermi level there in Si₀.₅Ge₀.₅, and each defect in its lowest held charge. Atoms keep their numbers in the clean stack, added ones follow those, and z runs across the layers. Each near atom is at its periodic image nearest the defect, so a bond may cross the cell's edge. An IAO charge is an atom's charge in our DFT code's intrinsic atomic orbitals.", "band_edges_eV": {"HSE06": {"Si₀.₅Ge₀.₅": {"valence": 0.0, "conduction": 0.74}, "amorphous SiO₂": {"valence": -4.48, "conduction": 2.99}}, "HISS": {"Si₀.₅Ge₀.₅": {"valence": 0.0, "conduction": 0.98}, "amorphous SiO₂": {"valence": -5.02, "conduction": 3.53}}, "TASK": {"Si₀.₅Ge₀.₅": {"valence": 0.0, "conduction": 0.72}, "amorphous SiO₂": {"valence": -4.24, "conduction": 4.25}}, "r²SCAN": {"Si₀.₅Ge₀.₅": {"valence": 0.0, "conduction": 0.42}, "amorphous SiO₂": {"valence": -3.85, "conduction": 2.51}}, "G₀W₀ from HSE06, in the bulk crystal, on HSE06's scale, with no like correction to the defect's levels": {"known_error": "G₀W₀'s edges aren't shown to be better than the hybrids'. It has no vertex terms or vibrations, its gap of Si is 1.41 eV, or 26% over the 1.12 measured at room temperature, and a start from r²SCAN made seven crystals' gaps 6 to 15% narrower.", "Si₀.₅Ge₀.₅": {"valence": -0.55, "conduction": 0.43}}}, "binding_energy_eV": {"against a free H atom": {"with both in charge 0": {"HSE06": 4.24, "HISS": 4.31, "r²SCAN": 4.21}, "at the valence edge": {"HSE06": 4.24, "HISS": 4.31, "r²SCAN": 4.21}, "at mid-gap": {"HSE06": 4.24, "HISS": 4.31, "r²SCAN": 4.21}, "at the conduction edge": {"HSE06": 4.24, "HISS": 4.31, "r²SCAN": 4.21}}, "against interstitial H, as found at one place 5.4 Å into the amorphous SiO₂": {"at the valence edge, where HSE06 gives that the charge +1": {"HSE06": 3.24, "r²SCAN": 3.44}, "at mid-gap, where HSE06 gives that the charge +1": {"HSE06": 3.61, "r²SCAN": 3.62}, "at the conduction edge, where HSE06 gives that the charge −1": {"HSE06": 3.49, "r²SCAN": 3.42}}}, "reaction_energy_at_mid-gap_eV": {"exchanging atoms with H₂ molecules": {"HSE06": -1.97, "HISS": -2.05, "r²SCAN": -1.88}}, "effect on the gap of Si₀.₅Ge₀.₅": {"bare, it is neutral across the gap; with the passivant, it is neutral across the gap": ["HSE06", "HISS", "r²SCAN"]}, "lowest_held_charges_as_the_Fermi_level_rises_through_that_gap": {"bare": {"HSE06": ["0"], "HISS": ["0"], "TASK": ["0"], "r²SCAN": ["0"]}, "passivated": {"HSE06": ["0"], "HISS": ["0"], "r²SCAN": ["0"]}}, "charge_transition_levels_eV": {"bare": {"+1/0": {"HSE06": -0.44, "HISS": -0.28, "TASK": -0.66, "r²SCAN": -0.76}, "0/−1": {"HSE06": 0.96, "HISS": 1.35, "TASK": 1.12, "r²SCAN": 0.74}}, "passivated": "No deep level was found."}, "agreement_of_the_functionals": {"spread_of_the_binding_energy_at_mid-gap": "0.10 eV, or 2% of HSE06's binding energy", "all_give_the_reaction_with_the_elements_one_sign": true, "all_give_one_effect_on_the_gap": true}, "bare_at_mid-gap_in_HSE06": [{"charge": "0", "net_spin_moment_mu_B": 1, "atoms": [{"atom": "Si112", "bonds_angstrom": {"O195": 1.63, "O199": 1.636, "O151": 1.637}, "bond_angles_degrees": [106.3, 109.7, 111.7], "iao_charge": 1.4, "iao_charge_in_the_clean_stack": 1.59}], "largest_move_of_a_host_atom_angstrom": {"within 5 Å": 1.03, "beyond": 0.07}, "hirshfeld_spins": {"Si112": 0.63}, "hyperfine_couplings_MHz": [{"atom": "Si112", "isotope": "Si-29", "isotropic": -1135.4, "principal_values": [-1249.5, -1078.5, -1078.2]}, {"atom": "O151", "isotope": "O-17", "isotropic": -72.7, "principal_values": [-92.8, -63.1, -62.2]}, {"atom": "O199", "isotope": "O-17", "isotropic": -67.7, "principal_values": [-91.0, -56.7, -55.4]}, {"atom": "O195", "isotope": "O-17", "isotropic": -53.9, "principal_values": [-80.0, -41.4, -40.3]}], "localised_orbitals": [{"eV": -1.24, "spin": "up", "filling": 1.0, "share_on_the_near_atoms": 0.64, "largest_shares": {"Si112": 0.37, "O195": 0.07, "O199": 0.06}}], "included_correction_for_periodic_images_eV": 0.0}], "passivated_in_HSE06": [{"charge": "0", "net_spin_moment_mu_B": 0, "atoms": [{"atom": "Si112", "bonds_angstrom": {"H113": 1.467, "O195": 1.613, "O199": 1.62, "O151": 1.637}, "bond_angles_degrees": [106.1, 108.6, 109.7, 109.9, 110.2, 112.3], "iao_charge": 1.59, "iao_charge_in_the_clean_stack": 1.59}, {"atom": "H113", "bonds_angstrom": {"Si112": 1.467}, "iao_charge": -0.18, "iao_charge_in_the_clean_stack": -0.18}], "distances_across_the_defect_angstrom": {"Si112–H113": 1.47}, "largest_move_of_a_host_atom_angstrom": {"within 5 Å": 0.01, "beyond": 0.0}, "included_correction_for_periodic_images_eV": 0.0, "near_atoms_angstrom": {"H113": [0.34, 0.59, -0.27], "Si112": [-0.34, -0.59, 0.27], "O199": [-1.41, -0.09, 1.39], "O195": [-1.11, -1.38, -0.9], "O151": [0.76, -1.63, 0.89], "Si130": [2.05, -2.37, 0.26], "O143": [2.94, -1.2, -0.45], "Si129": [-2.36, 0.72, 2.41], "Si121": [-1.82, -1.95, -2.21], "O178": [0.65, 3.48, 1.18], "O164": [1.56, -3.47, -0.82], "O145": [-1.72, -0.87, -3.4], "O162": [-1.72, 3.53, 0.01], "O189": [-3.03, 2.03, 1.7], "O202": [2.9, 2.32, 1.61], "O154": [-1.54, 1.19, 3.71], "Si142": [-0.45, 4.41, 0.46], "O176": [-3.35, -2.27, -1.88], "O160": [-1.07, -3.32, 3.13]}}], "hydrogen's_vibrations_in_r²SCAN": {"charge": "0", "stretches_with_only_that_bond's_atoms_moving_per_cm": [{"bond": "Si112–H113", "length_angstrom": 1.466, "with_H": {"harmonic": 2301, "anharmonic_fundamental": 2235}, "with_D": {"harmonic": 1656, "anharmonic_fundamental": 1621}}], "harmonic_modes_of_its_H_with_all_other_atoms_held_per_cm": [816, 852, 2264], "their_zero_point_energy_eV": {"H": 0.244, "D": 0.172}}, "run_times": ["r²SCAN relaxation in our DFT code, 34 runs (207 to 209 atoms): 57 to 591 s each on 16 vCPUs (AMD EPYC, AMD EPYC 9755, Intel Xeon, Intel Xeon 6975P-C).", "search of the defect's forms with the learned potential PET-MAD, 4 runs (207 to 209 atoms): 190 to 589 s each on 16 vCPUs (AMD EPYC).", "r²SCAN single point with a search for lower states in our DFT code, 8 runs (207 to 209 atoms): 107 to 579 s each on 16 vCPUs (AMD EPYC, AMD EPYC 9755, Intel Xeon, Intel Xeon 6975P-C, Intel Xeon Platinum 8259CL).", "r²SCAN rough single points on the proposed forms in our DFT code, 11 runs (207 to 209 atoms): 37 to 610 s each on 16 vCPUs (AMD EPYC, Intel Xeon, Intel Xeon 6975P-C).", "HSE06 relaxation in our DFT code, 6 runs (208 to 209 atoms): 215 to 2,165 s each on 16 vCPUs (AMD EPYC, AMD EPYC 9755, Intel Xeon).", "HSE06 single point with a search for lower states in our DFT code, 4 runs (207 to 208 atoms): 31 to 37 s each on one H200.", "HSE06 relaxation in our DFT code, 3 runs (207 atoms): 14 to 21 s each on one H200.", "HISS single point with a search for lower states in our DFT code, 3 runs (207 atoms): 53 to 61 s each on one H200.", "HISS single point with a search for lower states in our DFT code (208 atoms): 64 s on one H100.", "TASK single point with a search for lower states in our DFT code, 4 runs (207 to 208 atoms): 99 to 246 s each on 16 vCPUs (AMD EPYC, Intel Xeon).", "relaxations with a learned potential, and not DFT, 7 runs (208 to 209 atoms): 6 to 10 s each on one shared H100.", "HSE06 single point with a search for lower states in our DFT code, 4 runs (208 to 209 atoms): 479 to 633 s each on 32 vCPUs (AMD EPYC).", "HISS single point with a search for lower states in our DFT code (208 atoms): 589 s on 32 vCPUs (AMD EPYC).", "r²SCAN displacements of hydrogen in our DFT code (208 atoms): 1,262 s on 16 vCPUs (Intel Xeon)."]}